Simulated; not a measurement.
{"formula": "KLiFe2P2", "space_group": "P4mm", "property": "Bader charges", "method": {"name": "r²SCAN, with Bader's analysis of the density", "program": "our DFT code", "known_error": "In our tests on over 100 crystals, our DFT code's and VASP's mean charges of an element differed by 0.01 e in the median, and by about 0.3 e at most, in perchlorates, where our DFT code's match a calculation with all the electrons."}, "notes": ["Sites are numbered by element in the order of the structure's list, and are given only where an element's atoms differ by 0.05 e or more.", "A Bader charge is not an oxidation state: in a salt it's usually smaller, and in an alloy it also counts how the atoms share the space.", "Our own script averages the atoms' charges, and gives any maximum of the density on a bond between two like atoms of a non-metal or metalloid to those atoms.", "Electrons between the atoms, as in an electride, count as an atom's unless the density has a maximum there.", "The remaining notes are on the crystal's structure and ground state.", "r²SCAN puts the magnetic metals Cr, Fe and Co too low in energy beside many of their compounds, so one that has been made can seem unstable, most of all where that element is among its competing phases.", "In square sheets of Fe in tetrahedra, r²SCAN gives moments that are too large, and often a gap. Real crystals with such sheets are mostly metals, with smaller moments or, as in FeSe and LiFeAs, no magnetic order.", "r²SCAN can give a metal moments that are too large, or that the real one lacks, and can choose the wrong order."], "caution": "The crystal's structure or ground state is in some doubt; see the notes after the results.", "structure": {"cell": {"a": 3.849, "c": 7.702}, "sites": [["K", "1a", 0, 0, 0], ["Li", "1b", 0.5, 0.5, 0.3723], ["Fe", "2c", 0.5, 0, 0.6106], ["P", "1a", 0, 0, 0.4356], ["P", "1b", 0.5, 0.5, 0.7739]], "relaxed_in": "r²SCAN", "starting_structure": "a calculated one from the Open Quantum Materials Database"}, "values": {"mean_charges_e": {"K": 0.75, "Li": 0.87, "Fe": 0.48, "P": -1.29}, "charges_of_unlike_sites_e": {"P1": -1.42, "P2": -1.17}, "mean_basin_volumes_Å3": {"K": 23.0, "Li": 4.4, "Fe": 12.2, "P": 31.2}}, "ground_state": {"method": "r²SCAN", "program": "our DFT code", "energy_above_hull_meV_per_atom": 22, "magnetic_order": "antiferromagnetic"}, "notes_on_the_results": {"notes": ["The remaining notes are on the crystal's structure and ground state.", "In its magnetic order, a distortion strains the crystal by up to 1.6%, which is averaged out in the structure that is given."]}, "run_times": {"this_property": ["Our DFT code, r²SCAN single point with Bader charges (12 atoms, 392 k-points, spin-polarised): 44 s on 16 vCPUs (Intel Xeon)."]}}